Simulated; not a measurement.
{"formula": "RuIrGaSi", "space_group": "F-43m", "property": "Mössbauer parameters", "of": {"nucleus": "193Ir"}, "method": {"name": "r²SCAN", "program": "dft", "known_error": "In our tests its isomer shifts missed 7 measured ones by 0.12 mm/s on average, of a range of 2.5, but none was in an alloy."}, "notes": ["The parameters are for atoms at rest. They are calculated with harder PAW data than usual. Velocities are for the γ ray of 73 keV.", "The isomer shift is against Ir metal, from the density at the nucleus by a straight line that is fitted to the measured shifts of 7 sites. So few sites make the known error itself unsure, and five of them are complex ions, which we calculated in salts of our own choice.", "The values leave out spin–orbit coupling."], "structure": {"cell": {"a": 5.941}, "sites": [["Ru", "4a", 0, 0, 0], ["Ir", "4b", 0.5, 0.5, 0.5], ["Ga", "4c", 0.25, 0.25, 0.25], ["Si", "4d", 0.75, 0.75, 0.75]], "relaxed_in": "r²SCAN", "starting_structure": "a calculated one from the Alexandria database"}, "values": {"sites": {"Ir": {"isomer_shift_mm_per_s": -0.82, "quadrupole_splitting_mm_per_s": 0}}}, "ground_state": {"method": "r²SCAN", "program": "dft", "energy_above_hull_meV_per_atom": 74, "magnetic_order": "none"}, "notes_on_the_results": {"notes": ["By Löwdin's projections, Ir's d orbitals hold 8.11 electrons. These counts move charge from anions to cations, so they compare only between sites with like neighbours, and to about 0.03 electron."]}, "run_times": {"this_property": ["r²SCAN single point with electric field gradients, 2 runs (4 atoms, 800 eV cutoff): 19 s (20×20×20 k-mesh) and 41 s (27×27×27 k-mesh) on 4 vCPUs (AMD EPYC).", "r²SCAN single point (4 atoms, 16×16×16 k-mesh): 9 s on 4 vCPUs (AMD EPYC).", "Together these used 4.6 vCPU-minutes."]}}